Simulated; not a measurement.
{"formula": "TlAg5F6", "space_group": "C2/m", "property": "spin–orbit splittings at the band edges", "method": {"name": "r²SCAN with spin–orbit coupling", "program": "dft", "known_error": "In our tests on 11 semiconductors with no atom heavier than tellurium, r²SCAN's split-off energies were typically 5% under the measured ones (in Carrier and Wei, arXiv:cond-mat/0403409), while its gaps are usually too narrow, and its spin splittings have had only one test against measurement (Sakano et al., arXiv:1205.3005)."}, "notes": ["The bands, and so the gap, were made self-consistent with spin–orbit coupling, with no atom moved.", "The crystal has an inversion, which with time reversal keeps every level twofold, so no band's spins are split.", "Coordinates of k are in the reciprocal axes of the conventional cell.", "The remaining notes are on the crystal's structure and ground state.", "r²SCAN puts Cu's and Ag's filled d levels too high, so such a compound's gap is typically 1 to 2 eV too narrow, and can close."], "structure": {"cell": {"a": 5.911, "b": 10.047, "c": 6.485, "beta": 107.58}, "sites": [["Tl", "2a", 0, 0, 0], ["Ag", "2d", 0, 0.5, 0.5], ["Ag", "4g", 0, 0.3164, 0], ["Ag", "4h", 0, 0.1438, 0.5], ["F", "4i", 0.2957, 0, 0.7707], ["F", "8j", 0.2302, 0.3186, 0.7255]], "relaxed_in": "r²SCAN", "starting_structure": "a calculated one from the Alexandria database"}, "values": {"r²SCAN_gap_without_the_coupling_eV": 1.49, "r²SCAN_gap_with_the_coupling_eV": 1.43, "valence_top_at": "near k = (0.25, 0.99, 0.25)", "conduction_bottom_at": "zone-boundary point k = (0, 0, 0.5)", "valence_spin_splitting_meV": 0, "valence_spin_splitting_coefficient_α_eV_Å": 0, "conduction_spin_splitting_meV": 0, "conduction_spin_splitting_coefficient_α_eV_Å": 0}, "ground_state": {"method": "r²SCAN", "program": "dft", "energy_above_hull_meV_per_atom": 33, "magnetic_order": "none"}, "notes_on_the_results": {"notes": ["Without the coupling, neither edge is a threefold level that lies clear of the other bands, so no split-off energy is given."]}, "run_times": {"this_property": ["r²SCAN+SOC single point with band energies (12 atoms, 60 k-points, with a search for the band edges over many further k-points): 15 s on 16 vCPUs (AMD EPYC)."]}}